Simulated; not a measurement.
{"formula": "Gd(OH)3", "space_group": "P6_3/m", "property": "Bader charges", "method": {"name": "r²SCAN, with Bader's analysis of the density", "program": "our DFT code", "known_error": "In our tests on over 100 crystals, our DFT code's and VASP's mean charges of an element differed by 0.01 e in the median, and by about 0.3 e at most, in perchlorates, where our DFT code's match a calculation with all the electrons."}, "notes": ["A Bader charge is not an oxidation state: in a salt it's usually smaller, and in an alloy it also counts how the atoms share the space.", "Our own script averages the atoms' charges, and gives any maximum of the density on a bond between two like atoms of a non-metal or metalloid to those atoms.", "The remaining notes are on the crystal's structure and ground state.", "The gap in r²SCAN is typically 20 to 30% too narrow, by our tests.", "r²SCAN can choose the wrong magnetic order, or give one to a crystal that really has none."], "values": {"mean_charges_e": {"Gd": 2.25, "O": -1.29, "H": 0.55}, "mean_basin_volumes_Å3": {"Gd": 13.7, "O": 13.5, "H": 2.9}}, "structure": {"cell": {"a": 6.339, "c": 3.609}, "sites": [["Gd", "2c", "1/3", "2/3", 0.25], ["O", "6h", 0.3943, 0.311, 0.25], ["H", "6h", 0.276, 0.1399, 0.25]], "relaxed_in": "r²SCAN", "starting_structure": "a measured one from the Crystallography Open Database"}, "ground_state": {"method": "r²SCAN", "program": "our DFT code", "energy_above_hull_meV_per_atom": 0, "magnetic_order": "antiferromagnetic"}, "run_times": {"this_property": ["Our DFT code, r²SCAN single point with Bader charges (28 atoms, 180 k-points, spin-polarised): 26 s on 16 vCPUs (AMD EPYC)."]}}